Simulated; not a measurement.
{"property": "segregation of a dopant, solute or vacancy to a planar fault", "host": "Cu", "host_structure": "fcc", "fault": "extrinsic stacking fault on (1 1 1)", "guest": "Cd on a site of Cu", "series": ["Guests on sites of Cu at the extrinsic stacking fault on (1 1 1) in fcc Cu"], "definition": "A segregation energy is that of the cell with the guest at a site, less that with it at the reference, 12.4 Å from the fault's middle. A negative one means that the fault binds the guest.", "method": "r²SCAN, with plane waves and PAW, in a fixed periodic cell of 156 sites, in which the faults lie 27 Å apart and the guest 8.8 Å from its images. The learned potential PET-MAD, which knows no charge, relaxed 15 starts, with the guest or its neighbours pushed off each site. r²SCAN relaxed every atom, from each ideal site, keeping each start's symmetry. The plane waves faded out smoothly about a cutoff of 450 eV, with Gaussian smearing of 0.2 eV, and energies are taken to zero width. It was relaxed on 4×4×1 k-points, and its energy is on 7×7×2. The DFT code's search for lower electronic states ran on each final structure, on the coarser mesh, and included magnetic ones. PBEsol and RPBE repeated the main sites as single points on r²SCAN's structures, at 360 and 360 eV. The structures were scaled by 0.997 for PBEsol and 1.027 for RPBE, which brings the pure host to that functional's own volume. There is no spin–orbit coupling, and no vibration or temperature. Neighbours are listed out to 3.08 Å, or to 1.22 times the nearest one's distance if that is more.", "known_errors": "No segregation energy has been checked directly. The changes that they imply in an intrinsic fault's energy missed their check against four measured alloys of Cu and Ag, with 5 to 10% of solute: all fell, as measured, but the median error was 75% (8 mJ/m²), and the three of Cu fell too far. Wider or longer cells, or denser k-meshes, moved the energies of ten substitutional solutes in nonmagnetic elemental metals by 0.005 eV (5%) on average, and at most by 0.02. Larger cells weren't tried in compounds. A search with three times the starts and no symmetry changed one of 13 cases drawn at random, none of them an interstitial, by over 0.01 eV. That was Ni in TiN, by 0.06, which can leave its site in several directions. A metal's expansion is an estimate, corrected by the finer mesh's stress and a guessed stiffness, and can differ by 0.05 Å from its relaxed structure's.", "segregation_energy_on_the_site_nearest_the_fault's_middle_eV": {"r2SCAN": -0.027, "PBEsol": -0.03, "RPBE": -0.021}, "agreement": "The methods agree on the sign. They span 0.009, or 35% of their mean size.", "lowest_site_near_the_fault": {"height_ang": -2.07, "segregation_energy_eV": {"r2SCAN": -0.03, "PBEsol": -0.031, "RPBE": -0.024}}, "sites": [{"height_ang": 0.0, "segregation_energy_eV": {"r2SCAN": -0.027, "PBEsol": -0.03, "RPBE": -0.021}, "r2SCAN": {"without_the_guest": {"stacking": "cubic", "neighbours_ang": "12 Cu at 2.529", "bader_charge_e": 0.0}, "neighbours_ang": "6 Cu at 2.599, 6 Cu at 2.616", "move_off_the_site_ang": 0.0, "bader_charge_e": 0.19, "segregation_on_the_coarser_mesh_eV": -0.001}}, {"height_ang": -2.07, "segregation_energy_eV": {"r2SCAN": -0.03, "PBEsol": -0.031, "RPBE": -0.024}, "r2SCAN": {"without_the_guest": {"stacking": "hexagonal", "neighbours_ang": "12 Cu at 2.530", "bader_charge_e": 0.0}, "neighbours_ang": "6 Cu at 2.599, 6 Cu at 2.619", "move_off_the_site_ang": 0.0, "bader_charge_e": 0.19, "segregation_on_the_coarser_mesh_eV": -0.013}}, {"height_ang": -4.14, "segregation_energy_eV": {"r2SCAN": -0.014}, "r2SCAN": {"without_the_guest": {"stacking": "cubic", "neighbours_ang": "9 Cu at 2.528, 3 Cu at 2.532", "bader_charge_e": 0.0}, "neighbours_ang": "6 Cu at 2.598, 6 Cu at 2.616", "move_off_the_site_ang": 0.0, "bader_charge_e": 0.19, "segregation_on_the_coarser_mesh_eV": -0.009}}, {"height_ang": -10.33, "segregation_energy_eV": {"r2SCAN": 0.0}, "r2SCAN": {"without_the_guest": {"stacking": "cubic", "neighbours_ang": "12 Cu at 2.528", "bader_charge_e": 0.0}, "neighbours_ang": "6 Cu at 2.598, 6 Cu at 2.616", "move_off_the_site_ang": 0.0, "bader_charge_e": 0.19, "segregation_on_the_coarser_mesh_eV": 0.0}}, {"height_ang": -12.39, "role": "the reference", "stands_at_eV": 0.0, "r2SCAN": {"without_the_guest": {"stacking": "cubic", "neighbours_ang": "12 Cu at 2.528", "bader_charge_e": 0.0}, "neighbours_ang": "6 Cu at 2.598, 6 Cu at 2.616", "move_off_the_site_ang": 0.0, "bader_charge_e": 0.19}}], "change_in_the_fault's_energy_for_each_percent_of_those_sites_mJ_per_m2": {"about": "It's an estimate for dilute guests spread at random, with no segregation. One part sums the energies on the 5 atomic planes of Cu nearest the fault, and is uncertain by about 0.7, from the reference alone. The other is from the fault's own stress, as each per cent changes the lattice by +0.248%, taken as alike along all axes.", "r2SCAN": -2.5, "its_parts": {"from_the_sites": -3.3, "from_the_lattice": 0.8}}, "relaxation_volume_at_the_reference_from_the_cell's_pressure_r2SCAN_ang3": 8.5, "clean_fault_r2SCAN": {"energy_mJ_per_m2": 52.7, "expansion_along_the_normal_ang": 0.01, "volume_for_each_site_ang3": 11.43}, "perfect_crystal_r2SCAN": {"space_group": "Fm-3m (225)", "unstrained_cell_to_which_the_indices_refer": {"a_ang": 3.576, "b_ang": 3.576, "c_ang": 3.576, "alpha": 90.0, "beta": 90.0, "gamma": 90.0}, "bulk_modulus_at_fixed_shape_and_sites_GPa": 162}, "structures_r2SCAN": {"about": "The atoms are those nearest the guest, in Å from it, with z along the fault's normal.", "cell_ang": [[7.585, -4.379, 0.0], [0.0, 8.759, 0.0], [0.0, 0.0, 26.848]], "at_a_height_of_0.0_ang": ["Cd 0.000 0.000 0.000", "Cu 1.299 2.251 0.000", "Cu 2.599 0.000 0.000", "Cu -1.299 -2.251 0.000", "Cu 1.299 -2.251 0.000", "Cu -2.599 0.000 0.000", "Cu -1.299 2.251 0.000", "Cu -1.303 -0.752 -2.140", "Cu 0.000 1.504 -2.140", "Cu -1.303 0.752 2.140", "Cu 1.303 -0.752 -2.140", "Cu 0.000 -1.504 2.140", "Cu 1.303 0.752 2.140", "Cu -2.521 -1.455 2.078", "Cu 2.521 1.455 -2.078", "Cu 2.521 -1.455 2.078", "Cu 0.000 -2.911 -2.078", "Cu 0.000 2.911 2.078", "Cu -2.521 1.455 -2.078", "Cu 0.000 0.000 -4.166", "Cu 0.000 0.000 4.166", "Cu 3.793 2.190 0.000", "Cu 0.000 4.379 0.000", "Cu 3.793 -2.190 0.000", "Cu -1.264 3.665 -2.084", "Cu -2.542 2.927 2.084", "Cu 2.542 -2.927 -2.084", "Cu 1.264 -3.665 2.084"], "at_the_reference": ["Cd 0.000 0.000 0.000", "Cu 1.299 2.250 0.000", "Cu 2.598 0.000 0.000", "Cu -1.299 -2.250 0.000", "Cu 1.299 -2.250 0.000", "Cu -2.598 0.000 0.000", "Cu -1.299 2.250 0.000", "Cu 1.302 0.752 -2.141", "Cu -1.302 -0.752 2.141", "Cu 1.302 -0.752 2.141", "Cu 0.000 -1.504 -2.141", "Cu 0.000 1.504 2.141", "Cu -1.302 0.752 -2.141", "Cu 2.519 1.454 2.074", "Cu -2.519 -1.454 -2.073", "Cu 0.000 -2.908 2.074", "Cu 2.519 -1.454 -2.073", "Cu -2.519 1.454 2.074", "Cu 0.000 2.908 -2.073", "Cu -3.793 -2.190 0.000", "Cu 0.000 4.379 0.000", "Cu 3.793 -2.190 0.000", "Cu 2.544 -2.926 2.080", "Cu 1.262 -3.666 -2.080", "Cu -1.262 3.666 2.080", "Cu -2.544 2.926 -2.080", "Cu 1.265 0.730 4.164", "Cu -1.265 -0.730 -4.165", "Cu 0.000 -1.461 4.164", "Cu 1.265 -0.730 -4.165"]}, "run_times": ["r²SCAN relaxation of the perfect crystal, in the DFT code (1 atoms): 12 s on 8 vCPUs (AMD EPYC).", "r²SCAN relaxation of a fault, with single points of it and of the perfect crystal, in the DFT code (13 atoms): 270 s on 16 vCPUs (AMD EPYC).", "a search of a guest's sites and forms on the learned potential PET-MAD (156 atoms): 58 s on 16 vCPUs (Intel Xeon).", "r²SCAN runs of the wide cell without a guest, in the DFT code, 2 runs (156 atoms): 66 to 492 s each on 16 vCPUs (AMD EPYC, Intel Xeon).", "r²SCAN relaxation and single point of a guest at one site, in the DFT code, 5 runs (156 atoms): 1,952 to 5,191 s each on 16 vCPUs (AMD EPYC, Intel Xeon, Intel Xeon Platinum 8488C).", "PBEsol search for the perfect crystal's volume, in the DFT code (1 atoms): 4 s on 8 vCPUs (AMD EPYC).", "PBEsol single points on r²SCAN's structures, in the DFT code, 3 runs (156 atoms): 291 to 1,149 s each on 16 vCPUs (AMD EPYC, Intel Xeon 6975P-C).", "RPBE search for the perfect crystal's volume, in the DFT code (1 atoms): 6 s on 8 vCPUs (AMD EPYC).", "RPBE single points on r²SCAN's structures, in the DFT code, 3 runs (156 atoms): 289 to 763 s each on 16 vCPUs (AMD EPYC, AMD EPYC 9755, Intel Xeon)."]}